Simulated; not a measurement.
{"formula": "Tl3AsS4", "space_group": "Pnma", "property": "the band gap in LAK, TASK, mTASK or HLE17, semilocal stand-ins for a hybrid", "method": {"name": "a meta-GGA made for gaps, starting from the crystal as relaxed in r²SCAN+rVV10", "program": "VASP 6.6.1", "settings": {"functional": "LAK"}, "run_in": "LAK", "in_general": "Each meta-GGA is self-consistent on the ground state's structure and magnetic order, without spin–orbit coupling. Against measured gaps, our mean signed errors for s–p semiconductors and for insulators over 4.5 eV were: TASK +0.1 and −0.5 eV, mTASK +0.4 and +0.5, LAK −0.2 and −2.4, HLE17 −0.3 and −1.7, and r²SCAN −0.6 and −2.5. All were low for oxides with empty d shells, and TASK averaged −0.7 in oxides and fluorides. VASP gives the levels, and our own scripts find the band edges. Any check in GPAW calls Libxc through a wrapper of our own for LAK and HLE17, and makes some of its PAW files afresh."}, "values": {"band_gap_in_LAK_in_eV": 1.99, "excess_of_the_least_direct_gap_over_the_band_gap_in_LAK_in_eV": 0.04}, "structure": {"cell": {"a": 8.889, "b": 10.781, "c": 9.083}, "sites": [["Tl", "4c", 0.1121, 0.25, 0.1098], ["Tl", "8d", 0.0633, 0.5485, 0.3045], ["As", "4c", 0.2187, 0.25, 0.5271], ["S", "4c", 0.1936, 0.25, 0.7674], ["S", "4c", 0.494, 0.25, 0.0674], ["S", "8d", 0.1565, 0.5854, 0.9644]], "relaxed_in": "r²SCAN+rVV10", "starting_structure": "a measured one from the Crystallography Open Database"}, "notes_on_the_results": {"notes": ["Band gap in LAK, by VASP, on the structure that r²SCAN+rVV10 gave: 1.99 eV, indirect, from the zone-boundary point k = (0, 0, 0.5) to a point near k = (0, 0, 0.17). At their nearest, the two edges' k-points lie 0.23 Å⁻¹ apart. The least direct gap is 2.02 eV, at a point near k = (0, 0, 0.17). Here k is in the reciprocal axes of the conventional cell.", "Band gap in r²SCAN+rVV10 itself, by our DFT code in the ground state: 1.69 eV, indirect, from the zone-boundary point k = (0, 0, 0.5) to a point near k = (0, 0, 0.17)."]}, "run_times": {"this_calculation": ["VASP, LAK ground state and band-edge search (32 atoms, 3×3×3 k-mesh): 64 min on 16 vCPUs (AMD EPYC)."]}}